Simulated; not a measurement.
{"formula": "Ba2Rh5Sb4", "space_group": "Fmmm", "property": "relaxed structure and formation energy", "method": {"name": "r²SCAN", "program": "dft", "known_error": "On compounds other than oxides and halides in our tests, it missed measured formation enthalpies by 0.06 eV per atom and volumes by 1.6% on average. Its competing phases and elements may have used any of our builds. Put on one zero, their energies agreed within 0.13 meV per atom in nine of ten, but about one magnetic run in fifty ended in another state."}, "notes": ["A learned potential took the relaxation's first steps, and DFT finished it. No distortion of lower symmetry was looked for, except any that an order of spins or orbitals brings, so the crystal may be unstable against one.", "The values with spin–orbit coupling rest on a further run, with no atom moved. All the others leave it out.", "The hull is built from a list of measured and predicted phases of these elements, in the same method. Most of those were relaxed by a learned potential and then loosely by DFT, which in a few left the potential's cell as it was.", "In our tests the cohesive energies of 22 transition metals missed by 0.4 eV per atom on average, and a compound carries its elements' errors in proportion.", "The states at the Fermi level are averaged over about 0.1 eV.", "A label such as Rh1 counts that element's sites, in the structure's order.", "The formation energy is relative to bcc Ba, fcc Rh and rhombohedral Sb.", "Our list of phases has no other structure of this formula, so none was compared."], "values": {"formation_energy_eV_per_atom": -0.654, "energy_above_hull_meV_per_atom": 92, "cohesive_energy_eV_per_atom": 4.42, "band_gap_eV": 0.0, "states_at_fermi_level_per_eV_per_atom": 0.57, "unenhanced_sommerfeld_coefficient_mJ_per_K2_per_mol_of_atoms": 1.34, "density_g_per_cm3": 8.3, "volume_Å3_per_atom": 23.22, "magnetic_order": "none", "formation_energy_with_spin_orbit_eV_per_atom": -0.651, "band_gap_with_spin_orbit_eV": 0.0, "states_at_fermi_level_with_spin_orbit_per_eV_per_atom": 0.57, "dimensions_of_bonding": 3, "is_polar": false, "nearest_neighbours_Å": {"Rh–Sb": 2.61, "Ba–Sb": 3.51}, "neighbours": {"Ba": "8 Sb (4 at 3.51, 2 at 3.71 and 2 at 4.13 Å), 10 Rh (4 at 3.62, 2 at 3.64 and 4 at 3.75 Å) and 1 Ba at 4.11 Å", "Rh1": "4 Sb at 2.65 Å, 4 Rh at 3.14 Å and 4 Ba at 3.64 Å", "Rh2": "4 Sb at 2.63 Å, 4 Rh (2 at 3.00 and 2 at 3.14 Å) and 4 Ba at 3.75 Å", "Rh3": "4 Sb at 2.61 Å, 2 Rh at 3.00 Å and 4 Ba at 3.62 Å", "Sb": "5 Rh (2 at 2.61, 2 at 2.63 and 1 at 2.65 Å), 4 Ba (2 at 3.51, 1 at 3.71 and 1 at 4.13 Å) and 4 Sb (2 at 3.56, 1 at 3.61 and 1 at 3.88 Å)"}, "lowest_mixture_of_other_formulas": [{"formula": "BaRh2Sb2", "space_group": "C2/c", "share_of_atoms": 0.909, "formation_energy_eV_per_atom": -0.821, "structure_is_from": "our own calculations"}, {"formula": "Rh", "share_of_atoms": 0.091}], "energy_above_that_mixture_meV_per_atom": 92}, "structure": {"cell": {"a": 6.01, "b": 11.033, "c": 15.411}, "sites": [["Ba", "8i", 0, 0, 0.3668], ["Rh", "4a", 0, 0, 0], ["Rh", "8e", 0.25, 0.25, 0], ["Rh", "8f", 0.25, 0.25, 0.25], ["Sb", "16m", 0, 0.1637, 0.1259]], "relaxed_in": "r²SCAN", "before_relaxation": {"source": "a calculated one from the Alexandria database", "space_group": "Fmmm", "cell": {"a": 6.033, "b": 11.054, "c": 15.62}, "sites": [["Ba", "8i", 0, 0, 0.3675], ["Rh", "4a", 0, 0, 0], ["Rh", "8e", 0.25, 0.25, 0], ["Rh", "8f", 0.25, 0.25, 0.25], ["Sb", "16m", 0, 0.1639, 0.1259]]}}, "notes_on_the_results": {"notes": ["No lower state came from starting with parallel or opposed spins."]}, "run_times": {"relaxation_and_ground_state": ["The learned potential PET-MAD, first guess at the structure, which DFT may not use (11 atoms): 14 s on 4 vCPUs (Intel Xeon).", "r²SCAN single point, 6 runs (11 atoms): from 15 s (45 k-points, spin-polarised) to 48 s (144 k-points, spin-polarised, light settings) on 4 vCPUs, summing to 2.5 min.", "r²SCAN single point, 5 runs: from 13 s (11 atoms, 8×8×8 k-mesh) to 55 s (22 atoms, 96 k-points, spin-polarised, light settings) on 16 vCPUs, summing to 2.1 min.", "r²SCAN relaxation (11 atoms, 160 k-points, 5 steps): 14 s on 16 vCPUs (AMD EPYC).", "r²SCAN single point with band energies (11 atoms, 240 k-points, bands at 160 k-points): 22 s on 16 vCPUs (Intel Xeon).", "r²SCAN single point with density of states (11 atoms, 81 k-points, 648-point k-mesh for the density of states): 11 s on 16 vCPUs (AMD EPYC).", "r²SCAN+SOC single point with density of states (11 atoms, 81 k-points, 648-point k-mesh for the density of states): 27 s on 16 vCPUs (AMD EPYC).", "Together these used 64 vCPU-minutes."]}}